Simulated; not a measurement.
{"series": "Selective deposition: Ru(PhEt)(Et-chd) [(1-ethyl-1,4-cyclohexadiene)(ethylbenzene)ruthenium], after each inhibitor, on two surfaces. The first is bare Ru(0001), and the second is amorphous SiO₂ with 4.1 OH per nm²", "what_changes": "the inhibitor", "about": "These values are gathered from the members' own records, and the series may have further members that aren't given here. A pair of members is compared in the methods that have both. The methods disagree on it if two put it in opposite orders, each by more than any stated margin, and it's otherwise too close to tell if one is within that margin. Signs are counted likewise. A percentage is null where the mean size is within the margin. Agreement between methods doesn't show that they're right.", "quantities": [{"quantity": "the inhibitor's binding energy on the first clean surface less that on the second, in eV, which is negative where the first binds it more strongly", "methods_and_checks": ["Plane-wave PAW DFT, on periodic slabs. Learned potentials quenched any glass and proposed the poses and paths, and r²SCAN+rVV10 refined the lowest, so it gives the structures, bond lengths and charges. The other functionals' energies are single points on those structures, with hybrids only where the slab has a gap. A lower pose or path may exist, and only a few sorts of first reaction were searched. This method's transition states missed our check against measurements: r²SCAN+rVV10 put 18 of 19, mostly of small molecules on silicon and metals, lower against the gas than experiments do, and was off by 0.38 eV on average (76% of their mean size, or 3.7 decades in a rate at 250 °C), and rev-vdW-DF2 by 0.30 eV (59%). A second check judged r²SCAN+rVV10's mean errors by pass marks that we fixed beforehand. Its measurements are mostly of small molecules, and its desorptions mostly of weakly bound ones, near 200 K. The 55 free-energy barriers to desorption from metals were 22% off, mostly too high, which passes, but is no better than guessing one value for all (rev-vdW-DF2 was 30% off, mostly too low, and misses). Without Au and Ag r²SCAN+rVV10's error is 32%, which would miss. The 31 on bare oxides and graphite were 18% off, which passes (rev-vdW-DF2 was 29% off, and misses). The 20 prefactors of desorption were 1.5 decades off, mostly too high, which only just passes, but is no better than guessing one value for all. The 16 free-energy barriers to a first reaction on metals were 26% off, mostly too low, which misses (rev-vdW-DF2 was 26% off, mostly too low, and misses). The 14 free-energy barriers to a layer's decomposition on metals were 51% off, mostly too high, which misses, and is no better than guessing one value for all (rev-vdW-DF2 was 50% off, and misses). The worst was four times too high, in a perfect layer that left its fragments no free site, and 3 more layers gave no value. The 10 chances that a precursor reacts at a collision were 4.2 decades off, too high in 8, which misses, and is no better than guessing one value for all (rev-vdW-DF2 was 4.0 decades off, too high in 8, and misses). About half of those references are our estimates from the dose that saturates a face, whereas the calculation is for its best site. The 12 chances that H₂ or CH₄ reacts at a collision with a metal were 1.6 decades off, too high in 12, which passes (rev-vdW-DF2 was 1.0 decades off, too high in 10, and passes). The 43 full layers' densities were 27% off, which misses. On metals the outcome was right for 42 of 43 molecules that react on heating, and 18 of 27 that leave whole, which misses. Another 5 of its slowest cases hadn't ended. No rate was checked for a precursor of Mo, Ru or Hf, on a native oxide, or for any precursor on a layer. These are calculated steps on ideal slabs, and no forecast of whether or where a film grows, even where the methods agree. A rule that we built on such steps called 22 of 50 published cases of selective deposition rightly (44%), where always saying “no selectivity” gets 25."], "members": [{"member": "AcOH [acetic acid]", "r²SCAN+rVV10": -0.01, "rev-vdW-DF2": 0.13, "optB88-vdW": 0.24}, {"member": "BuPO₃H₂ [butylphosphonic acid]", "r²SCAN+rVV10": -0.16, "rev-vdW-DF2": 0.06, "optB88-vdW": 0.16}, {"member": "BuSH [butanethiol]", "r²SCAN+rVV10": -1.14, "rev-vdW-DF2": -0.87, "optB88-vdW": -0.57}, {"member": "EtOH [ethanol]", "r²SCAN+rVV10": -0.01, "rev-vdW-DF2": 0.16, "optB88-vdW": 0.26}, {"member": "Hacac [acetylacetone (enol)]", "r²SCAN+rVV10": -1.01, "rev-vdW-DF2": -0.6, "optB88-vdW": -0.2}, {"member": "Si(nPr)(OMe)₃ [trimethoxy(propyl)silane]", "r²SCAN+rVV10": -0.44, "rev-vdW-DF2": -0.07, "optB88-vdW": 0.13}, {"member": "SiMe₂(NMe₂)₂ [bis(dimethylamino)dimethylsilane]", "r²SCAN+rVV10": -0.78, "rev-vdW-DF2": -0.4, "optB88-vdW": -0.21}, {"member": "SiMe₃(NMe₂) [(dimethylamino)trimethylsilane]", "r²SCAN+rVV10": -0.37, "rev-vdW-DF2": -0.04, "optB88-vdW": 0.14}, {"member": "aniline", "r²SCAN+rVV10": -2.34, "rev-vdW-DF2": -2.0, "optB88-vdW": -1.44}, {"member": "butanal", "r²SCAN+rVV10": -0.48, "rev-vdW-DF2": -0.21, "optB88-vdW": 0.08}, {"member": "hexyne [3-hexyne]", "r²SCAN+rVV10": -2.7, "rev-vdW-DF2": -2.38, "optB88-vdW": -2.03}, {"member": "pyridine", "r²SCAN+rVV10": -1.62, "rev-vdW-DF2": -1.24, "optB88-vdW": -0.82}], "agreement": {"margin": 0.05, "all methods": {"on_each_member's_sign": {"agree": 6, "disagree": 4, "too_close_to_tell": 2}, "on_each_pair's_order": {"agree": 60, "disagree": 0, "too_close_to_tell": 6}}, "rev-vdW-DF2 against r²SCAN+rVV10": {"on_each_member's_sign": {"agree": 8, "disagree": 1, "too_close_to_tell": 3}, "on_each_pair's_order": {"agree": 63, "disagree": 0, "too_close_to_tell": 3}, "mean_difference": 0.3, "mean_absolute_difference_as_percent_of_the_mean_size": 32.5, "mean_absolute_difference_in_changes_between_members_as_percent_of_their_mean_size": 10.1}, "optB88-vdW against r²SCAN+rVV10": {"on_each_member's_sign": {"agree": 6, "disagree": 4, "too_close_to_tell": 2}, "on_each_pair's_order": {"agree": 60, "disagree": 0, "too_close_to_tell": 6}, "mean_difference": 0.567, "mean_absolute_difference_as_percent_of_the_mean_size": 61.5, "mean_absolute_difference_in_changes_between_members_as_percent_of_their_mean_size": 24.3}}}]}